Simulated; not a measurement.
{"step": "CH3NH2* → CH3* + NH2*", "face": "Al₃Ti(110)", "about": "Part of a network of reactions for the thermal atomic layer deposition of Al3Ti on itself. The slab was cut from the crystal at rev-vdW-DF2's lattice (a = 3.833, c = 8.610 Å), and is 8.1 Å thick, with its lowest 57% of atoms held and Al outermost. In rev-vdW-DF2 it had the lowest surface energy of 23 endings of 9 low-index faces that aren't polar, each in its smallest cell, at chemical potentials midway between those of the film's equilibria with its two neighbouring solids. In rev-vdW-DF2's tests of this slab with Cl, CO and an adatom, a finer k-mesh than the energies' moved an energy of adsorption by up to 0.03 eV (1.9%), a wider cell (where the site was the same) by 0.007 eV (0.5%), and more held layers by 0.07 eV (4.5%), where the percentages are of those energies' mean size.", "method": "Plane-wave PAW DFT in our DFT code. rev-vdW-DF2 made the structures and vibrations, from starts that learned potentials proposed, and r²SCAN+rVV10, optB88-vdW and RPBE are single points on those structures. optB88-vdW is close kin to rev-vdW-DF2, so their agreement shows little, and RPBE has no dispersion, so it binds large fragments too weakly. A star marks what is adsorbed. Each fragment is alone in its cell on a clean face, where a film that grows is crowded and rough. Energies are electronic, with no zero-point energy unless they say so. The slab is Al66Ti18, with its lowest 48 atoms held, in a cell of 1.40 nm² by 25 Å, with a dipole correction. Its k-mesh is 2×2 shifted for structures and 3×3 shifted for energies, which are extrapolated from a Gaussian smearing of 0.2 eV. Each energy had a search for lower electronic states. rev-vdW-DF2's also tested for a magnet, and the other methods have spin only where it found one. Wavenumbers are with the slab held still, so by the reduced mass the stretch of a bond to one of its atoms is too low, by up to about half where that atom is much the lighter. Reactants and products are each at their lowest found, and apart, from runs that aren't among those timed here. Free molecules and solids were relaxed in rev-vdW-DF2 too, in cells and meshes of their own, and each method has one cutoff for them and the slab. Atoms count as bonded within 1.22 times the sum of their covalent radii plus 0.1 Å, and hollows of different stacking aren't told apart.", "search": "The learned potential PET-MAD began 18 scans and 40 guesses with the bonds half made, and refined the lowest, which it also tried at 24 other places. Another learned potential climbed from 32 copies of the lowest tops. DFT tried 3 of the lowest paths, and a lower one may exist. Moves between sites and conformers are taken to be faster than the step. One calculator jumped between all these structures, which is the likely cause of any warning on its trajectory's energy.", "known_errors": ["Against 15 barriers of small molecules on Ru, Rh, Ir and NiAl, derived from measurements (three are those of functionals that match molecular beams, one of them RPBE), the mean absolute error was 0.41 eV (46% of the mean size) in rev-vdW-DF2, 0.50 (55%) in r²SCAN+rVV10, 0.35 (39%) in optB88-vdW and 0.16 (18%) in RPBE. On average rev-vdW-DF2 put the 7 from the gas 0.56 eV (77%) too low, the 5 splittings on the surface 0.29 eV (31%) too low and the 3 recombinations 0.28 eV (22%) too high. In rev-vdW-DF2, 29 differences between them of over 0.2 eV (0.87 on average) were 58% off, and 86% had the right sign. So rev-vdW-DF2 missed our pass mark (0.2 eV and 25%, with differences under 50% off and 85% right in sign). RPBE met it. Trends between faces are barely tested. No measured case had a halogen, a precursor or a large ligand, or was on Mo or a silicide.", "A random 162 steps were searched again on PET-MAD alone, about three times as hard and from another seed. In rev-vdW-DF2 its top was over 0.1 eV lower (about 14% of a typical barrier) in 24, and that much higher in 11. Only 10 of the lower ones were converged saddles that lead to the products, and those were at most 0.5 eV lower.", "As a test of the program alone, VASP made r²SCAN+rVV10 single points on the same structures for 1099 steps of smaller fragments without spin. Its barriers differed from our DFT code's by a mean 0.004 eV (0.6% of their mean size), and by at most 0.03."], "outcome": "The top is a saddle that was converged on DFT's forces, with a negative curvature along its mode. DFT relaxations from its two sides gave the structures before and after it. Those could stop at 0.05 eV/Å, so either may be a shelf and no true minimum.", "top_above_the_reactants_eV": {"rev-vdW-DF2": 1.94, "r²SCAN+rVV10": 1.88, "optB88-vdW": 1.87, "RPBE": 1.88, "range": "0.07 eV, 4% of their mean size (0.07 eV without RPBE)"}, "top_above_the_free_molecule_eV": {"rev-vdW-DF2": 0.9, "r²SCAN+rVV10": 0.73, "optB88-vdW": 0.81, "RPBE": 1.3, "range": "0.57 eV, 61% of their mean size (0.17 eV without RPBE)", "signs": "agree"}, "reaction_energy_eV": {"rev-vdW-DF2": -0.53, "r²SCAN+rVV10": -0.56, "optB88-vdW": -0.62, "RPBE": -0.51, "range": "0.11 eV, 20% of their mean size (0.09 eV without RPBE)", "signs": "agree"}, "rates": {"about": "By transition-state theory, at kT/h over the highest in free energy of the top and the two sides, with no tunnelling, diffusion or count of equivalent paths. Where two fragments meet, a constant is per site, and is to be multiplied by both coverages. The adsorbate's atoms vibrate harmonically on a rigid slab, with imaginary modes and those under 50 cm⁻¹ raised to that, which understates the entropy of what is loosely bound.", "°C": [200, 300, 400], "forward": {"rev-vdW-DF2_zero_point_change_to_the_top_eV": -0.21, "rev-vdW-DF2_prefactor_over_the_top_at_300_°C_per_s": "3.6e+13", "log10_rate_constant_per_s": {"rev-vdW-DF2": [-5.0, -1.7, 0.7], "r²SCAN+rVV10": [-4.4, -1.1, 1.2], "optB88-vdW": [-4.3, -1.1, 1.2], "RPBE": [-4.4, -1.1, 1.2], "range": [0.7, 0.6, 0.5], "range_without_RPBE": [0.7, 0.6, 0.5]}}, "backward": {"rev-vdW-DF2_zero_point_change_to_the_top_eV": -0.05, "rev-vdW-DF2_prefactor_over_the_top_at_300_°C_per_s": "1.5e+13", "log10_rate_constant_per_s": {"rev-vdW-DF2": [-12.7, -8.1, -4.9], "r²SCAN+rVV10": [-12.3, -7.8, -4.6], "optB88-vdW": [-12.9, -8.3, -5.0], "RPBE": [-11.8, -7.3, -4.2], "range": [1.1, 1.0, 0.8], "range_without_RPBE": [0.6, 0.5, 0.4]}}, "from_the_gas": {"about": "Of an ideal gas that is trapped at every collision, and then either leaves or takes this step, on 15 sites a nm².", "collisions_per_site_and_s_at_10_Pa": [14000.0, 13000.0, 12000.0], "log10_chance_per_collision": {"rev-vdW-DF2": [-11.3, -9.6, -8.4], "r²SCAN+rVV10": [-9.6, -8.2, -7.2], "optB88-vdW": [-10.4, -8.9, -7.8], "RPBE": [-15.6, -13.2, -11.4], "range": [6.0, 5.0, 4.2], "range_without_RPBE": [1.7, 1.4, 1.2]}}}, "in_rev-vdW-DF2": {"apart": {"CH3NH2*": "N to 1 Al", "CH3*": "C to 1 Al", "NH2*": "N to 2 Al"}, "along_the_path": {"before": {"eV_against_the_top_on_the_structures_mesh": -1.89, "parting_C1–N5_Å": 1.49, "bonded": "N to 1 Al"}, "top": {"eV_against_the_top_on_the_structures_mesh": 0.0, "parting_C1–N5_Å": 2.29, "bonded": "N to 2 Al"}, "after": {"eV_against_the_top_on_the_structures_mesh": -2.52, "parting_C1–N5_Å": 4.11, "bonded": "C to 1 Al; N to 2 Al"}}, "at_the_top": {"bonds_to_the_slab_Å": {"N5–Al(s)": [1.93, 2.48]}, "own_bonds_Å": {"C1–H2": 1.09, "C1–H3": 1.09, "C1–H4": 1.09, "N5–H6": 1.02, "N5–H7": 1.02}, "bader_charge_e": -0.61, "bader_charges_e": {"C1": -0.08, "H2": 0.04, "H3": 0.03, "H4": 0.03, "N5": -1.39, "H6": 0.38, "H7": 0.38}, "work_function_eV": {"clean": 4.3, "with_it": 3.93}, "moment_of_the_cell_μB": 0.5, "largest_move_of_a_slab_atom_Å": 0.11, "wavenumbers_cm-1": "599i 53 75 119 125 139 403 498 538 582 644 713 811 1366 1369 1474 3006 3168 3175 3368 3481", "structure_Å": "C1 0.00 0.00 3.35; H2 0.46 0.96 3.10; H3 0.51 -0.90 3.02; H4 -0.60 -0.06 4.25; N5 -1.63 0.03 1.73; H6 -1.97 -0.84 2.15; H7 -2.00 0.84 2.23; Al(s) -0.62 0.08 0.09; Al(s) -3.39 0.04 -0.02"}}, "notes": ["No barrier was sought between the gas and its adsorbed state."], "doubts": ["Some of these results are doubtful; see the notes after them."], "notes_on_the_results": {"doubts": ["The top has a moment in r²SCAN+rVV10 that differs from rev-vdW-DF2's by over 2 μB, so that energy may include the slab's own magnetism."]}, "run_times": ["a search for a fragment's poses with the learned potential PET-MAD (91 atoms): 120 s on 16 vCPUs (AMD EPYC).", "a search for a step's saddles with the learned potential PET-MAD (91 atoms): 1,177 s on 16 vCPUs (AMD EPYC).", "rev-vdW-DF2 search for a saddle and its ends in our DFT code, with the learned potential PET-MAD choosing the steps, 3 runs (91 atoms): 680 to 980 s each on 16 vCPUs (AMD EPYC, Intel Xeon).", "rev-vdW-DF2 relaxation of a slab in our DFT code (84 atoms): 22 s on 16 vCPUs (AMD EPYC).", "rev-vdW-DF2 single point on a slab in our DFT code, with a search for lower electronic states, 4 runs (84 to 91 atoms): 16 to 827 s each on 16 vCPUs (AMD EPYC, Intel Xeon).", "r²SCAN+rVV10 single point on a slab in our DFT code, with a search for lower electronic states, 3 runs (84 to 91 atoms): 87 to 1,133 s each on 16 vCPUs (AMD EPYC, Intel Xeon).", "optB88-vdW single point on a slab in our DFT code, with a search for lower electronic states, 3 runs (84 to 91 atoms): 23 to 153 s each on 16 vCPUs (AMD EPYC).", "RPBE single point on a slab in our DFT code, with a search for lower electronic states, 3 runs (84 to 91 atoms): 21 to 400 s each on 16 vCPUs (AMD EPYC, Intel Xeon).", "searches for saddles and their ends with a learned potential, and not DFT (91 atoms): 7 s on one shared H100.", "rev-vdW-DF2 force constants of an adsorbate by finite differences in our DFT code, 4 runs (91 atoms): 237 to 779 s each on 16 vCPUs (AMD EPYC, Intel Xeon)."]}